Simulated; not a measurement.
{"formula": "Ba(IO3)2·H2O", "space_group": "C2/c", "property": "relaxed structure and ground state", "method": {"name": "r²SCAN+D3", "program": "dft", "in_general": "The crystal is relaxed with density functional theory in a plane-wave PAW code, using r²SCAN+D3, with spin. That is r²SCAN, a meta-GGA functional, with the D3(BJ) correction for dispersion forces. DFT starts from a learned potential's guess (PET-MAD or PET-OMat) where that lies near the starting structure, and from the starting structure too where the guess goes far. A few collinear magnetic orders are tried wherever a moment survives, and the relaxation keeps the starting symmetry unless such an order lowers it. All this is at 0 K, for perfectly ordered crystals, without zero-point energy, spin–orbit coupling or a Hubbard U. D3 adds an attraction between pairs of atoms, whose strength goes by their elements and their numbers of neighbours. It is used with Becke–Johnson damping and without its three-body term. D4 has one, but its pair terms differ too, since they depend on charges and have other fitted numbers. In the binding between layers, chains or molecules, that difference outweighed the triples in about half of 38 crystals that we compared. For some elements the pairs' strength can change abruptly with the number of neighbours, which put steps of up to 75 meV per atom in the energies of their measured crystals as we scaled the cells. Such steps turned up with Cr, Mn, Fe, Co, Ni, Ge, Mo, Tc, Ru, Pd, In, Sn, W, Re, Tl and Pb, though seldom with some of them."}, "values": {"volume_Å3_per_atom": 14.67, "density_g_per_cm3": 4.77, "formation_energy_eV_per_atom": -1.151, "band_gap_eV": 4.22, "least_direct_gap_eV": 4.27, "magnetic_order": "none"}, "structure": {"cell": {"a": 13.119, "b": 7.937, "c": 8.992, "beta": 131.25}, "sites": [["Ba", "4e", 0, 0.1383, 0.25], ["H", "8f", 0.0336, 0.2689, 0.8634], ["I", "8f", 0.1864, 0.4625, 0.696], ["O", "4e", 0, 0.8007, 0.25], ["O", "8f", 0.0866, 0.3439, 0.0928], ["O", "8f", 0.1459, 0.0502, 0.6339], ["O", "8f", 0.1851, 0.4081, 0.4994]], "relaxed_in": "r²SCAN+D3", "starting_structure": "a measured one from the Crystallography Open Database", "before_relaxation": {"space_group": "C2/c", "cell": {"a": 13.169, "b": 7.987, "c": 9.048, "beta": 131.23}, "sites": [["Ba", "4e", 0, 0.1412, 0.25], ["H", "8f", 0.0321, 0.26, 0.8604], ["I", "8f", 0.1882, 0.4663, 0.6974], ["O", "4e", 0, 0.8015, 0.25], ["O", "8f", 0.0892, 0.343, 0.0969], ["O", "8f", 0.145, 0.0503, 0.6326], ["O", "8f", 0.1864, 0.4098, 0.5028]]}}, "measured": ["Measured at an unlisted temperature: a = 13.169 Å, b = 7.987 Å, c = 9.048 Å and β = 131.23° (Kellersohn et al., Acta Crystallographica B, 1992; COD 2100756). The relaxed volume is 1.6% smaller. In the measured cell, the relaxed fractional coordinates put every atom within 0.08 Å of its measured place."], "notes_on_the_results": {"notes": ["Relaxed Ba(IO₃)₂·H₂O: space group C2/c, 24 atoms in the primitive cell, 14.67 Å³ per atom, 4.77 g/cm³", "Neighbours: Ba has 11 O at 2.68 to 3.16 Å. H has 1 O at 0.97 Å, and faces 1 O at 1.79 Å (O–H···O 164°). I has 3 O (1 at 1.80, 1 at 1.81 and 1 at 1.83 Å) [IO₃ trigonal pyramid]. O1 has 2 H at 0.97 Å (111° apart) and 1 Ba at 2.68 Å. O2 has 1 H at 1.79 Å on another atom, 1 I at 1.83 Å and 1 Ba at 2.84 Å. O3 has 1 I at 1.80 Å and 2 Ba at 2.71 and 3.10 Å. O4 has 1 I at 1.81 Å and 2 Ba at 2.89 and 3.16 Å.", "Formation energy: −1.151 eV per atom, from bcc Ba (space group Im-3m), H₂ molecules, solid I₂ (space group Cmce) and O₂ molecules.", "Magnetism: no moments survive from a start with parallel spins.", "Band gap (r²SCAN+D3): 4.22 eV, indirect, from a point near k = (0, 0.44, 0) to the zone-boundary point k = (0.5, 0.5, 0). The least direct gap is 4.27 eV, at a point near k = (0.42, 0.46, 0). Here k is in the reciprocal axes of the conventional cell."]}, "run_times": {"this_calculation": ["r²SCAN+D3 single point (24 atoms, 3×3×3 k-mesh, spin-polarised): 12 s on 4 vCPUs (AMD EPYC).", "r²SCAN+D3 single point (24 atoms, 5×5×5 k-mesh): 6 s on 16 vCPUs (AMD EPYC).", "r²SCAN+D3 relaxation (24 atoms, 3×3×3 k-mesh, 7 steps): 6 s on 16 vCPUs (AMD EPYC).", "r²SCAN+D3 single point with band energies (24 atoms, 3×3×3 k-mesh, bands at 70 k-points): 7 s on 16 vCPUs (AMD EPYC).", "r²SCAN+D3 single point with band energies, 2 runs (24 atoms, 3×3×3 k-mesh): 9 s (bands at 16 k-points) and 9 s (bands at 15 k-points) on 4 vCPUs (AMD EPYC).", "s-dftd3, D3 dispersion energies at several volumes (24 atoms): 2 s on 4 vCPUs (AMD EPYC).", "Together these used 7.2 vCPU-minutes."]}}